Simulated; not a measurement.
{"formula": "MgGa2SiN4", "space_group": "I-42m", "property": "effective masses", "method": {"name": "r²SCAN without spin–orbit coupling or phonons, as the bare bands' conductivity masses, averaged over each edge's carriers at 300 K", "program": "The DFT code and BoltzTraP2 26.3.1", "known_error": "In our tests against HSE06 with spin–orbit coupling, r²SCAN's mean masses were 8% off for the electrons of 12 semiconductors and 13% off for the holes of nine, which were mostly too light."}, "notes": ["A carrier's mass is the harmonic mean over directions.", "The distance to the next band is the least at one k-point, among the states within 0.1 eV of the edge.", "Coordinates of k are in the reciprocal axes of the conventional cell.", "The remaining notes are on the crystal's structure and ground state.", "The gap in r²SCAN is typically 20 to 30% too narrow, by our tests."], "structure": {"cell": {"a": 4.538, "c": 8.505}, "sites": [["Mg", "2a", 0, 0, 0], ["Ga", "4d", 0, 0.5, 0.25], ["Si", "2b", 0, 0, 0.5], ["N", "8i", 0.2212, 0.2212, 0.3793]], "relaxed_in": "r²SCAN", "starting_structure": "a calculated one from the Alexandria database"}, "values": {"electron_mass_mₑ": 0.28, "electron_masses_by_direction_mₑ": {"in the ab plane": 0.27, "along c": 0.31}, "electron_density_of_states_mass_mₑ": 0.28, "effective_density_of_conduction_states_at_300_K_per_cm3": 3.7e+18, "conduction_bottom_at": "Γ", "distance_to_the_next_conduction_band_eV": 0.56, "hole_mass_mₑ": 1.2, "hole_masses_by_direction_mₑ": {"in the ab plane": 1.6, "along c": 0.83}, "hole_density_of_states_mass_mₑ": 1.9, "effective_density_of_valence_states_at_300_K_per_cm3": 6.6e+19, "valence_top_at": "zone-boundary point k = (0.5, 0.5, 0)", "distance_to_the_next_valence_band_eV": 0.48}, "ground_state": {"method": "r²SCAN", "program": "dft", "energy_above_hull_meV_per_atom": 29, "magnetic_order": "none"}, "run_times": {"this_property": ["r²SCAN single point with band energies, 6 runs (8 atoms, 5×5×5 k-mesh): from 8 s (bands at 39 k-points) to 23 s (bands at 265 k-points) on 4 vCPUs, summing to 97 s.", "BoltzTraP2, band interpolation and Boltzmann transport (8 atoms, 4 bands, 618 irreducible k-points): 32 s on 4 vCPUs (AMD EPYC).", "Together these used 8.6 vCPU-minutes."]}}